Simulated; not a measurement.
{"formula": "Pt2GaSe3", "space_group": "P-3m1", "property": "electric field gradients and quadrupole couplings", "method": {"name": "r²SCAN+rVV10", "program": "dft", "known_error": "In our tests on 74 crystals, 83 quadrupole couplings of various elements lay typically 10% from the measured ones, and within 25% four times in five, though small ones can be far off."}, "notes": ["The gradients are for atoms at rest. Vzz is the tensor's principal value of largest size. A coupling is the size of eQVzz/h, for the isotope's tabulated quadrupole moment Q (Stone, IAEA, INDC(NDS)-0833, 2021). A site's number counts its element's sites in the structure's order.", "Spin–orbit coupling is left out, which can move the gradients at and beside Pt. In our tests it moved some heavy elements' by next to nothing, and Bi's in Bi₂Se₃ by over half."], "caution": "Some of these results are doubtful; see the notes after them.", "values": {"sites": {"Pt1": {"Vzz_1e21_V_per_m2": null}, "Pt2": {"Vzz_1e21_V_per_m2": null}, "Ga": {"Vzz_1e21_V_per_m2": -1.19, "asymmetry": 0.0, "Vzz_axis": "along c", "isotope": "69Ga", "quadrupole_coupling_size_MHz": 4.93, "highest_NQR_line_MHz": 2.46}, "Se": {"Vzz_1e21_V_per_m2": -6.49, "asymmetry": 0.42}}}, "structure": {"cell": {"a": 7.44, "c": 4.988}, "sites": [["Pt", "1a", 0, 0, 0], ["Pt", "3e", 0.5, 0, 0], ["Ga", "2d", "1/3", "2/3", 0.3121], ["Se", "6i", 0.1715, 0.8285, 0.744]], "relaxed_in": "r²SCAN+rVV10", "starting_structure": "a calculated one from the Alexandria database"}, "ground_state": {"method": "r²SCAN+rVV10", "program": "dft", "energy_above_hull_meV_per_atom": 73, "magnetic_order": "none"}, "notes_on_the_results": {"notes": ["In 10²¹ V/m², Vzz comes out as +7.82 (asymmetry 0.00) at Pt1 and +18.1 (asymmetry 0.26) at Pt2. That isn't given as a value, since it's what is left of large parts that cancel, on which our codes have disagreed.", "At Ga, a coarser mesh of k-points changes the gradient by 8%.", "By Löwdin's projections, Ga's p orbital along the axis of Vzz holds 0.55 electrons, and the two across it 0.51 each on average. These counts move charge from anions to cations, so they compare only between sites with like neighbours, and to about 0.03 electron. In our tests an imbalance of under 0.2 electron followed the gradient poorly.", "At Se, a coarser mesh of k-points may change the gradient by up to a quarter, or by 0.04 × 10²¹ V/m² where it is small."]}, "run_times": {"this_property": ["r²SCAN+rVV10 single point with electric field gradients, 2 runs (12 atoms): 9 s (480 k-points) and 10 s (975 k-points) on 16 vCPUs (AMD EPYC).", "r²SCAN+rVV10 single point (12 atoms, 480 k-points): 12 s on 16 vCPUs (AMD EPYC).", "Together these used 8.3 vCPU-minutes."]}}